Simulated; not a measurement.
{"step": "CoH(PF3)2* → Co(PF3)2* + H*", "face": "CoSi₂(110)", "about": "Part of a network of reactions for the thermal atomic layer deposition of CoSi2 on itself. The slab was cut from the crystal at rev-vdW-DF2's lattice (a = 5.349 Å), and is 7.6 Å thick, with its lowest 60% of atoms held and Co and Si outermost. In rev-vdW-DF2 its surface energy is 16% above that of the lowest face that was tried, (111), at chemical potentials midway between those of the film's equilibria with its two neighbouring solids. In rev-vdW-DF2's tests of this slab with Cl, CO and an adatom, a finer k-mesh than the energies' moved an energy of adsorption by up to 0.03 eV (1.8%), a wider cell (where the site was the same) by 0.02 eV (1.3%), and more held layers by 0.03 eV (1.8%), where the percentages are of those energies' mean size.", "method": "Plane-wave PAW DFT in our DFT code. rev-vdW-DF2 made the structures and vibrations, from starts that learned potentials proposed, and r²SCAN+rVV10, optB88-vdW and RPBE are single points on those structures. optB88-vdW is close kin to rev-vdW-DF2, so their agreement shows little, and RPBE has no dispersion, so it binds large fragments too weakly. A star marks what is adsorbed. Each fragment is alone in its cell on a clean face, where a film that grows is crowded and rough. Energies are electronic, with no zero-point energy unless they say so. The slab is Co30Si60, with its lowest 54 atoms held, in a cell of 1.21 nm² by 25 Å, with a dipole correction. Its k-mesh is 2×2 shifted for structures and 3×3 shifted for energies, which are extrapolated from a Gaussian smearing of 0.2 eV. Each energy had a search for lower electronic states. rev-vdW-DF2's also tested for a magnet, and the other methods have spin only where it found one. Wavenumbers are with the slab held still, so by the reduced mass the stretch of a bond to one of its atoms is too low, by up to about half where that atom is much the lighter. Reactants and products are each at their lowest found, and apart, from runs that aren't among those timed here. Atoms count as bonded within 1.22 times the sum of their covalent radii plus 0.1 Å, and hollows of different stacking aren't told apart.", "search": "The learned potential PET-MAD began 18 scans and 40 guesses with the bonds half made, and refined the lowest, which it also tried at 24 other places. Another learned potential climbed from 32 copies of the lowest tops. DFT tried 2 of the lowest paths, and a lower one may exist. Moves between sites and conformers are taken to be faster than the step. One calculator jumped between all these structures, which is the likely cause of any warning on its trajectory's energy.", "known_errors": ["Against 15 barriers of small molecules on Ru, Rh, Ir and NiAl, derived from measurements (three are those of functionals that match molecular beams, one of them RPBE), the mean absolute error was 0.41 eV (46% of the mean size) in rev-vdW-DF2, 0.50 (55%) in r²SCAN+rVV10, 0.35 (39%) in optB88-vdW and 0.16 (18%) in RPBE. On average rev-vdW-DF2 put the 7 from the gas 0.56 eV (77%) too low, the 5 splittings on the surface 0.29 eV (31%) too low and the 3 recombinations 0.28 eV (22%) too high. In rev-vdW-DF2, 29 differences between them of over 0.2 eV (0.87 on average) were 58% off, and 86% had the right sign. So rev-vdW-DF2 missed our pass mark (0.2 eV and 25%, with differences under 50% off and 85% right in sign). RPBE met it. Trends between faces are barely tested. No measured case had a halogen, a precursor or a large ligand, or was on Mo or a silicide.", "In all 26 whole reactions that were checked against tabulated enthalpies (of metal halides, carbonyls and RuO₄), all four methods put the way from the gaseous precursor to the film too far uphill, by a mean 1.6 to 1.9 eV a molecule (47% to 57% of the mean size). Their spread doesn't show this error, and how it's shared among the steps is unknown.", "A random 162 steps were searched again on PET-MAD alone, about three times as hard and from another seed. In rev-vdW-DF2 its top was over 0.1 eV lower (about 14% of a typical barrier) in 24, and that much higher in 11. Only 10 of the lower ones were converged saddles that lead to the products, and those were at most 0.5 eV lower.", "As a test of the program alone, VASP made r²SCAN+rVV10 single points on the same structures for 1099 steps of smaller fragments without spin. Its barriers differed from our DFT code's by a mean 0.004 eV (0.6% of their mean size), and by at most 0.03."], "outcome": "The top is a saddle that was converged on DFT's forces, with a negative curvature along its mode. DFT relaxations from its two sides gave the structures before and after it. Those could stop at 0.05 eV/Å, so either may be a shelf and no true minimum.", "top_above_the_reactants_eV": {"rev-vdW-DF2": 0.35, "r²SCAN+rVV10": 0.42, "optB88-vdW": 0.34, "RPBE": 0.36, "range": "0.08 eV, 22% of their mean size (0.08 eV without RPBE)"}, "reaction_energy_eV": {"rev-vdW-DF2": 0.08, "r²SCAN+rVV10": 0.06, "optB88-vdW": 0.05, "RPBE": 0.1, "range": "0.05 eV, of values near zero (0.03 eV without RPBE)", "signs": "agree"}, "rates": {"about": "By transition-state theory, at kT/h over the highest in free energy of the top and the two sides, with no tunnelling, diffusion or count of equivalent paths. Where two fragments meet, a constant is per site, and is to be multiplied by both coverages. The adsorbate's atoms vibrate harmonically on a rigid slab, with imaginary modes and those under 50 cm⁻¹ raised to that, which understates the entropy of what is loosely bound.", "°C": [200, 300, 400], "forward": {"rev-vdW-DF2_zero_point_change_to_the_top_eV": -0.05, "rev-vdW-DF2_prefactor_over_the_top_at_300_°C_per_s": "1.2e+13", "log10_rate_constant_per_s": {"rev-vdW-DF2": [9.8, 10.4, 10.9], "r²SCAN+rVV10": [9.2, 9.9, 10.4], "optB88-vdW": [9.9, 10.5, 11.0], "RPBE": [9.8, 10.4, 10.9], "range": [0.7, 0.6, 0.6], "range_without_RPBE": [0.7, 0.6, 0.6]}}, "backward": {"rev-vdW-DF2_zero_point_change_to_the_top_eV": -0.05, "rev-vdW-DF2_prefactor_over_the_top_at_300_°C_per_s": "1.4e+13", "log10_rate_constant_per_s": {"rev-vdW-DF2": [10.7, 11.2, 11.5], "r²SCAN+rVV10": [9.8, 10.4, 10.9], "optB88-vdW": [10.5, 11.0, 11.4], "RPBE": [10.9, 11.3, 11.6], "range": [1.1, 0.9, 0.7], "range_without_RPBE": [0.9, 0.8, 0.6]}}}, "in_rev-vdW-DF2": {"apart": {"CoH(PF3)2*": "Co to 2 Co and 2 Si; H to 1 Co", "Co(PF3)2*": "Co to 2 Co and 2 Si", "H*": "H to 1 Co and 1 Si"}, "along_the_path": {"before": {"eV_against_the_top_on_the_structures_mesh": -0.34, "parting_Co1–H10_Å": 1.59, "bonded": "Co to 2 Co and 2 Si; H to 1 Co"}, "top": {"eV_against_the_top_on_the_structures_mesh": 0.0, "parting_Co1–H10_Å": 2.39, "bonded": "Co to 2 Co and 2 Si; H to 1 Co"}, "after": {"eV_against_the_top_on_the_structures_mesh": -0.17, "parting_Co1–H10_Å": 3.02, "bonded": "Co to 2 Co and 2 Si; H to 1 Co and 1 Si"}}, "at_the_top": {"bonds_to_the_slab_Å": {"Co1–Si(s)": [2.2, 2.27], "Co1–Co(s)": [2.49, 2.55], "H10–Co(s)": [1.55]}, "own_bonds_Å": {"Co1–P3": 2.08, "F2–P3": 1.58, "P3–F4": 1.58, "P3–F5": 1.58, "Co1–P7": 2.07, "F6–P7": 1.58, "P7–F8": 1.58, "P7–F9": 1.58}, "bader_charge_e": -0.54, "bader_charges_e": {"Co1": -0.18, "F2": -0.8, "P3": 2.32, "F4": -0.79, "F5": -0.82, "F6": -0.79, "P7": 2.32, "F8": -0.81, "F9": -0.8}, "work_function_eV": {"clean": 5.09, "with_it": 5.45}, "d_band_centre_of_the_bonded_atoms_when_clean_eV": -1.17, "largest_move_of_a_slab_atom_Å": 0.24, "wavenumbers_cm-1": "479i 18 25 32 33 47 89 92 132 146 184 184 207 241 318 332 344 354 361 374 457 493 499 788 793 802 814 816 846 1648", "structure_Å": "Co1 0.00 0.00 1.71; F2 0.93 -2.53 3.42; P3 -0.29 -1.61 2.99; F4 -0.85 -1.34 4.44; F5 -1.32 -2.77 2.64; F6 0.17 1.29 4.56; P7 -0.19 1.58 3.04; F8 0.67 2.90 2.92; F9 -1.59 2.24 3.30; H10 1.94 -1.16 0.93; Co(s) -0.58 1.83 0.04; Co(s) 0.77 -1.70 0.06; Si(s) 1.45 0.61 0.08; Si(s) -1.37 -0.42 0.04"}}, "run_times": ["a search for a fragment's poses with the learned potential PET-MAD (100 atoms): 1,048 s on 16 vCPUs (AMD EPYC).", "a search for a step's saddles with the learned potential PET-MAD (100 atoms): 2,015 s on 16 vCPUs (AMD EPYC).", "rev-vdW-DF2 search for a saddle and its ends in our DFT code, with the learned potential PET-MAD choosing the steps, 2 runs (100 atoms): 665 to 1,020 s each on 16 vCPUs (Intel Xeon).", "rev-vdW-DF2 relaxation of a slab in our DFT code (90 atoms): 25 s on 16 vCPUs (AMD EPYC).", "rev-vdW-DF2 single point on a slab in our DFT code, with a search for lower electronic states, 3 runs (90 to 100 atoms): 59 to 547 s each on 16 vCPUs (AMD EPYC, Intel Xeon).", "r²SCAN+rVV10 single point on a slab in our DFT code, with a search for lower electronic states, 2 runs (90 to 100 atoms): 132 to 145 s each on 16 vCPUs (AMD EPYC).", "optB88-vdW single point on a slab in our DFT code, with a search for lower electronic states, 2 runs (90 to 100 atoms): 59 to 154 s each on 16 vCPUs (AMD EPYC, Intel Xeon).", "RPBE single point on a slab in our DFT code, with a search for lower electronic states, 2 runs (90 to 100 atoms): 38 to 101 s each on 16 vCPUs (AMD EPYC, Intel Xeon).", "searches for saddles and their ends with a learned potential, and not DFT (100 atoms): 9 s on one shared H100.", "rev-vdW-DF2 force constants of an adsorbate by finite differences in our DFT code, 2 runs (100 atoms): 701 to 773 s each on 16 vCPUs (Intel Xeon)."]}